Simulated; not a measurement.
{"formula": "CaAuAs", "space_group": "P6_3/mmc", "property": "band gap", "method": {"name": "HSE06, without phonons or spin–orbit coupling, but for the values that name the coupling", "program": "dft", "known_error": "In our tests HSE06 closed several narrow gaps, of up to 0.3 eV, and an optical one of 0.75 eV. A zero can also be false where the real crystal has a lower symmetry."}, "values": {"band_gap_eV": 0.0, "band_gap_with_spin_orbit_eV": 0.0}, "structure": {"cell": {"a": 4.41, "c": 7.968}, "sites": [["Ca", "2a", 0, 0, 0], ["Au", "2c", "1/3", "2/3", 0.25], ["As", "2d", "1/3", "2/3", 0.75]], "relaxed_in": "r²SCAN", "starting_structure": "a calculated one from the Materials Project"}, "ground_state": {"method": "r²SCAN", "program": "dft", "energy_above_hull_meV_per_atom": 0, "band_gap_eV": 0.0, "band_gap_with_spin_orbit_eV": 0.0, "magnetic_order": "none"}, "notes_on_the_results": {"notes": ["The valence and conduction bands overlap, by at least 0.35 eV.", "When HSE06 is made self-consistent with spin–orbit coupling, any gap is still under 0.05 eV."]}, "run_times": {"this_property": ["HSE06 single point with band energies (6 atoms, 144 k-points, bands at 5 k-points): 60 s on 16 vCPUs (Intel Xeon).", "HSE06+SOC single point with band energies (6 atoms, 144 k-points, bands at 2 k-points): 2.5 min on 16 vCPUs (AMD EPYC).", "Together these used 56 vCPU-minutes."]}}